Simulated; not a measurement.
{"formula": "Sr2Cu4SnSb3", "space_group": "P-4m2", "property": "Bader charges", "method": {"name": "r²SCAN, with Bader's analysis of the density", "program": "our DFT code", "known_error": "In our tests on over 100 crystals, our DFT code's and VASP's mean charges of an element differed by 0.01 e in the median, and by about 0.3 e at most, in perchlorates, where our DFT code's match a calculation with all the electrons."}, "notes": ["Sites are numbered by element in the order of the structure's list, and are given only where an element's atoms differ by 0.05 e or more.", "A Bader charge is not an oxidation state: in a salt it's usually smaller, and in an alloy it also counts how the atoms share the space.", "Our own script averages the atoms' charges, and gives any maximum of the density on a bond between two like atoms of a non-metal or metalloid to those atoms.", "Electrons between the atoms, as in an electride, count as an atom's unless the density has a maximum there.", "The values leave out spin–orbit coupling."], "structure": {"cell": {"a": 4.516, "c": 10.917}, "sites": [["Sr", "2g", 0, 0.5, 0.2373], ["Cu", "1a", 0, 0, 0], ["Cu", "1b", 0.5, 0.5, 0], ["Cu", "2g", 0, 0.5, 0.6355], ["Sn", "1c", 0.5, 0.5, 0.5], ["Sb", "1d", 0, 0, 0.5], ["Sb", "2g", 0, 0.5, 0.8711]], "relaxed_in": "r²SCAN", "starting_structure": "a calculated one from the Alexandria database"}, "values": {"mean_charges_e": {"Sr": 1.41, "Cu": -0.17, "Sn": -0.1, "Sb": -0.68}, "charges_of_unlike_sites_e": {"Cu1": -0.07, "Cu2": -0.07, "Cu3": -0.28, "Sb1": -0.47, "Sb2": -0.78}, "mean_basin_volumes_Å3": {"Sr": 19.4, "Cu": 16.9, "Sn": 26.1, "Sb": 30.0}}, "ground_state": {"method": "r²SCAN", "program": "our DFT code", "energy_above_hull_meV_per_atom": 14, "magnetic_order": "none"}, "run_times": {"this_property": ["Our DFT code, r²SCAN single point with Bader charges (10 atoms, 384 k-points): 48 s on 4 vCPUs (AMD EPYC)."]}}